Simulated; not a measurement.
{"formula": "K2PdAs2", "space_group": "Cmcm", "property": "phonon spectrum", "method": {"name": "harmonic phonons by finite displacements in r²SCAN+rVV10", "program": "The DFT code for the forces and phonopy 4.13 for the interpolation, with our own scripts for the force constants and sums", "known_error": "In our tests of r²SCAN on insulators without moments, the highest optical frequency at Γ, without any longitudinal shift, was typically 1.3% from the measured one (91 crystals) and the entropy at 298 K 1.2% (62), with nine in ten within about 6 and 4%, but one soft polar mode was 30% too low."}, "notes": ["The force constants are from frozen waves at 6 distinct wavevectors, on a superlattice that is at least 11 Å across.", "The LO–TO splitting is from Born charges and ε∞ found by perturbation theory with r²SCAN.", "The optical frequencies at Γ are without the shift of the longitudinal modes.", "The sums over the modes are given whether or not the crystal survives to each temperature, and leave out anharmonicity and thermal expansion.", "An instability between the calculated wavevectors could be missed, as could a weak one to a uniform strain.", "The Debye temperature is that of a Debye spectrum with the same mean frequency, and can lie far from the usual one, which rests on the sound waves.", "The dispersion's lines are in the reciprocal axes of the conventional cell, and run from Γ up to the wave that doubles the primitive cell. A point with * is interpolated, which is least sure for the lowest branches, and can make a real mode imaginary. At ζ = 0 the longitudinal modes have their shift for that direction.", "Wavevectors q are in the reciprocal axes of the conventional cell. After ≡ comes the shortest equivalent one."], "caution": "The crystal's structure or ground state is in some doubt; see the notes after the results.", "values": {"has_imaginary_modes": false, "highest_frequency_cm-1": 291, "optical_frequencies_at_gamma_cm-1": [46, 56, 65, 82, 83, 83, 88, 95, 97, 104, 109, 116, 118, 124, 125, 132, 137, 146, 148, 152, 156, 158, 177, 208, 232, 283, 287], "highest_longitudinal_frequency_at_gamma_cm-1": 291, "frequencies_at_zone_boundary_cm-1": {"q = (1/2, 1/2, 0)": [33, 36, 36, 53, 58, 73, 74, 83, 89, 94, 96, 99, 102, 104, 120, 120, 124, 124, 140, 141, 144, 150, 152, 154, 166, 182, 211, 232, 285, 289], "q = (1, 0, 0) ≡ (0, 1, 0)": [34, 35, 44, 44, 54, 57, 76, 77, 84, 93, 94, 98, 99, 111, 117, 121, 125, 130, 132, 137, 147, 148, 154, 157, 165, 175, 209, 233, 287, 291], "q = (0, 0, 1/2)": [38, 38, 56, 56, 57, 57, 75, 75, 89, 89, 95, 95, 108, 108, 116, 116, 119, 119, 132, 132, 148, 148, 161, 161, 166, 166, 219, 219, 286, 286], "q = (1, 0, 1/2) ≡ (0, 1, 1/2)": [43, 43, 45, 45, 49, 49, 77, 77, 85, 85, 95, 95, 104, 104, 120, 120, 124, 124, 145, 145, 146, 146, 152, 152, 167, 167, 220, 220, 283, 283], "q = (1/2, 1/2, 1/2)": [47, 47, 48, 48, 60, 60, 80, 80, 92, 92, 99, 99, 102, 102, 110, 110, 125, 125, 136, 136, 148, 148, 156, 156, 173, 173, 221, 221, 284, 284]}, "dispersion_cm-1": {"(ζ, 0, 0)": {"ζ = 0": [0, 0, 0, 46, 56, 66, 82, 83, 83, 88, 97, 104, 105, 109, 115, 124, 125, 132, 132, 137, 146, 148, 152, 158, 165, 177, 208, 232, 283, 287], "ζ = 1/2*": [29, 33, 48, 51, 58, 72, 74, 83, 88, 89, 96, 98, 104, 109, 118, 119, 124, 126, 141, 141, 142, 150, 152, 154, 169, 180, 211, 232, 285, 289], "ζ = 1": [34, 35, 44, 44, 54, 57, 76, 77, 84, 93, 94, 98, 99, 111, 117, 121, 125, 130, 132, 137, 147, 148, 154, 157, 165, 175, 209, 233, 287, 291]}, "(0, ζ, 0)": {"ζ = 0": [0, 0, 0, 46, 56, 65, 82, 83, 83, 93, 95, 97, 104, 109, 115, 118, 125, 127, 132, 137, 146, 152, 156, 158, 162, 177, 210, 232, 287, 291], "ζ = 1/2*": [22, 23, 31, 45, 56, 58, 79, 83, 84, 92, 94, 98, 100, 108, 119, 120, 122, 129, 137, 137, 145, 147, 156, 157, 164, 176, 209, 233, 287, 291], "ζ = 1": [34, 35, 44, 44, 54, 57, 76, 77, 84, 93, 94, 98, 99, 111, 117, 121, 125, 130, 132, 137, 147, 148, 154, 157, 165, 175, 209, 233, 287, 291]}, "(0, 0, ζ)": {"ζ = 0": [0, 0, 0, 46, 56, 65, 83, 83, 88, 89, 95, 97, 104, 109, 118, 124, 125, 126, 132, 137, 146, 148, 152, 156, 158, 177, 208, 233, 283, 287], "ζ = 1/4*": [20, 30, 48, 49, 52, 62, 80, 80, 81, 84, 93, 104, 106, 109, 117, 118, 123, 123, 131, 143, 143, 148, 157, 158, 158, 174, 212, 229, 284, 287], "ζ = 1/2": [38, 38, 56, 56, 57, 57, 75, 75, 89, 89, 95, 95, 108, 108, 116, 116, 119, 119, 132, 132, 148, 148, 161, 161, 166, 166, 219, 219, 286, 286]}}, "density_of_states": {"bin_width_cm-1": 20, "percent_of_modes": [0, 4, 13, 7, 13, 16, 11, 15, 7, 0, 3, 3, 0, 0, 7]}, "mean_frequency_cm-1": 125, "mean_frequency_by_element_cm-1": {"K": 107, "Pd": 122, "As": 144}, "debye_temperature_of_the_mean_frequency_K": 239, "widest_gap_cm-1": 50, "branch_groups": [{"branches": 26, "range_cm-1": [0, 182], "kinetic_energy_percent": {"K": 46, "As": 36, "Pd": 17}}, {"branches": 2, "range_cm-1": [208, 233], "kinetic_energy_percent": {"Pd": 55, "As": 44}}, {"branches": 2, "range_cm-1": [283, 291], "kinetic_energy_percent": {"As": 82, "Pd": 18}}], "zero_point_energy_meV_per_atom": 23.2, "vibrational_free_energy_meV_per_atom": {"50 K": 22, "100 K": 16, "200 K": -11, "298 K": -49, "600 K": -209, "1000 K": -480}, "vibrational_entropy_J_per_K_mol_atoms": {"50 K": 6.9, "100 K": 17.4, "200 K": 32.2, "298 K": 41.6, "600 K": 58.7, "1000 K": 71.4}, "isochoric_heat_capacity_J_per_K_mol_atoms": {"50 K": 11.2, "100 K": 18.9, "200 K": 23.0, "298 K": 24.0, "600 K": 24.7, "1000 K": 24.9}, "isochoric_specific_heat_at_298_K_J_per_g_K": 0.359, "mean_on_site_force_constant_N_per_m": {"K": 28, "Pd": 128, "As": 117}, "rms_displacement_along_one_axis_at_298_K_Å": {"K": 0.161, "Pd": 0.129, "As": 0.134}, "rms_displacement_along_one_axis_at_0_K_Å": {"K": 0.067, "Pd": 0.045, "As": 0.049}, "rms_displacement_by_axis_at_298_K_Å": {"K": {"a": 0.158, "b": 0.17, "c": 0.154}, "Pd": {"a": 0.156, "b": 0.119, "c": 0.104}, "As": {"a": 0.132, "b": 0.142, "c": 0.127}}}, "structure": {"cell": {"a": 6.437, "b": 14.308, "c": 5.954}, "sites": [["K", "4c", 0, 0.2046, 0.25], ["K", "4c", 0, 0.5821, 0.25], ["Pd", "4a", 0, 0, 0], ["As", "8g", 0.1871, 0.8869, 0.25]], "relaxed_in": "r²SCAN+rVV10", "starting_structure": "a calculated one from the Materials Project"}, "ground_state": {"method": "r²SCAN+rVV10", "program": "dft", "energy_above_hull_meV_per_atom": 0, "magnetic_order": "none"}, "notes_on_the_results": {"notes": ["The zone's boundary is listed only where a wave doubles the cell. The softest mode there has 50% of its kinetic energy on As, 38% on Pd and 12% on K, and moves the atoms mostly along c.", "The remaining notes are on the crystal's structure and ground state.", "At its size, the gap in r²SCAN+rVV10 is typically 20 to 40% too narrow, by our tests, and can be under half the real one."]}, "run_times": {"this_property": ["r²SCAN+rVV10 single point, 48 runs: from 12 s (10 atoms, 256 k-points) to 76 s (20 atoms, 128 k-points) on 16 vCPUs (AMD EPYC), summing to 41 min.", "r²SCAN DFPT permittivity and Born charges with their ground state (10 atoms, 96 k-points, 810-point k-mesh for the density and further k-points of its own for the field's response): 2.3 min on 16 vCPUs (AMD EPYC).", "phonopy, phonon spectrum and thermal properties from given force constants (10 atoms): 3 s on 4 vCPUs (AMD EPYC).", "phonopy, phonon density of states from given force constants (10 atoms): 2 s on 4 vCPUs (AMD EPYC).", "phonopy, phonon dispersion from given force constants (10 atoms): 2 s on 4 vCPUs (AMD EPYC).", "Together these used 12 vCPU-hours."]}}